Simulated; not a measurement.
{"formula": "Ba2In6Sn", "space_group": "P-3m1", "property": "Bader charges", "method": {"name": "r²SCAN, with Bader's analysis of the density", "program": "our DFT code", "known_error": "In our tests on over 100 crystals, our DFT code's and VASP's mean charges of an element differed by 0.01 e in the median, and by about 0.3 e at most, in perchlorates, where our DFT code's match a calculation with all the electrons."}, "notes": ["A Bader charge is not an oxidation state: in a salt it's usually smaller, and in an alloy it also counts how the atoms share the space.", "Our own script averages the atoms' charges, and gives any maximum of the density on a bond between two like atoms of a non-metal or metalloid to those atoms.", "Electrons between the atoms, as in an electride, count as an atom's unless the density has a maximum there.", "The values leave out spin–orbit coupling."], "structure": {"cell": {"a": 6.853, "c": 6.687}, "sites": [["Ba", "2d", "1/3", "2/3", 0.1435], ["In", "6i", 0.1786, 0.8214, 0.661], ["Sn", "1a", 0, 0, 0]], "relaxed_in": "r²SCAN", "starting_structure": "a calculated one from the Alexandria database"}, "values": {"mean_charges_e": {"Ba": 1.18, "In": -0.32, "Sn": -0.44}, "mean_basin_volumes_Å3": {"Ba": 29.5, "In": 30.0, "Sn": 32.8}}, "ground_state": {"method": "r²SCAN", "program": "our DFT code", "energy_above_hull_meV_per_atom": 73, "magnetic_order": "none"}, "run_times": {"this_property": ["Our DFT code, r²SCAN single point with Bader charges (9 atoms, 486 k-points): 26 s on 4 vCPUs (AMD EPYC)."]}}